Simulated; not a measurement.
{"formula": "Na3As", "space_group": "Fm-3m", "property": "band gap", "method": {"name": "HSE06, without phonons or spin–orbit coupling, but for the values that name the coupling", "program": "dft", "known_error": "In our tests on 27 semiconductors to which it gave under 1 eV, HSE06 missed the measured gap by 0.2 eV on average."}, "notes": ["In our tests on 16 gaps under 4 eV, HSE06 with the coupling was 0.2 eV narrower than measured on average, and it can be 1 eV narrower in an ionic crystal.", "The remaining notes are on the crystal's structure and ground state.", "A real form can lie above another if it is made at high pressure or temperature. DFT can also misrank two forms, as r²SCAN puts rutile above anatase, and hcp Co above bcc."], "caution": "The crystal's structure or ground state is in some doubt; see the notes after the results.", "values": {"band_gap_eV": 0.87, "gap_type": "direct", "valence_top_at": "Γ", "conduction_bottom_at": "Γ", "least_direct_gap_eV": 0.87, "band_gap_with_spin_orbit_eV": 0.8}, "structure": {"cell": {"a": 7.075}, "sites": [["Na", "4a", 0, 0, 0], ["Na", "8c", 0.25, 0.25, 0.25], ["As", "4b", 0.5, 0.5, 0.5]], "relaxed_in": "r²SCAN", "starting_structure": "a calculated one from the Materials Project"}, "ground_state": {"method": "r²SCAN", "program": "dft", "energy_above_hull_meV_per_atom": 43, "band_gap_eV": 0.87, "magnetic_order": "none"}, "notes_on_the_results": {"notes": ["The gap with spin–orbit coupling is HSE06's, less the 0.07 eV that the coupling takes from the gap in r²SCAN on this structure.", "The remaining notes are on the crystal's structure and ground state.", "The crystal lies 43 meV per atom above another structure of this formula, one from the Materials Project in space group P6_3cm."]}, "run_times": {"this_property": ["HSE06 single point with band energies (4 atoms, 6×6×6 k-mesh, bands at 1 k-point): 8 s on 16 vCPUs (AMD EPYC).", "r²SCAN+SOC single point with band energies (4 atoms, 6×6×6 k-mesh, with a search for the band edges over many further k-points): 4 s on 16 vCPUs (AMD EPYC).", "Together these used 3.2 vCPU-minutes.", "Of these, the runs added for a study of the band edges with spin–orbit coupling (methods run: r²SCAN+SOC) used 64 vCPU-seconds.", "A calculation may also rest on runs that weren't added for it."]}}